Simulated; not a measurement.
{"formula": "Ca4AgCd3", "space_group": "R-3m", "property": "orbital make-up of the electronic states", "method": {"name": "r²SCAN, with Löwdin's projections of the states", "program": "our DFT code", "known_error": "In our tests on 61 crystals, our DFT code and VASP agreed within 0.05 eV on a centre and 1 point on a share nine times in ten, but another choice of orbitals often changes a share by 10 to 60% of itself, and typically moves a centre by 0.1 eV, or by 0.3 for an early metal's d and 0.7 for a metal's p."}, "notes": ["Our DFT code projects the states on free atoms' orbitals, made orthogonal by Löwdin's method, and our own script averages over energy, so counts and shares are approximate.", "A shell's centre is the mean energy of the middle 80% of its filled states, over all its element's atoms, and its marks are the means around their 10% and 90% points. Its count includes its share of the bonds, so a formally empty shell has one too.", "In our tests against measurement (in arXiv:1505.05245 and arXiv:2007.11150), r²SCAN put the d states of Zn and Cd 1.6 to 3.2 eV too high.", "Energies are from the Fermi level, and states are counted down to −12 eV, or −17 for Cd 4d. A shell may have gaps between its marks, so its centre is a mean and needn't be a level. Weight in a distant band can pull a mark far out, and the centre too.", "Densities of states are of both spins, and are converged to about 5%, except beside narrow peaks and in dips. Those at the Fermi level are averaged over about 0.1 eV, so beside a steep edge they take in its tail.", "The empty d shell of Ca is projected on for the shares, and not for the counts.", "The d shell of Ca is wide enough to take in part of the neighbours' states, so its weight at the Fermi level can be too high."], "caution": "Some of these results are doubtful; see the notes after them.", "values": {"filled_shells": {"Ag 4d": {"electrons_per_atom": 9.9, "centre_eV": -4.82, "lower_mark_eV": -5.0, "upper_mark_eV": -4.6}, "Cd 4d": {"electrons_per_atom": 10.0, "centre_eV": -8.95, "lower_mark_eV": -9.1, "upper_mark_eV": -8.8}}, "states_at_the_fermi_level_per_eV_per_atom": 0.49, "mean_states_per_eV_per_atom_in_ranges_from_the_fermi_level": {"−1.5 to 0 eV": 0.51, "−0.3 to 0 eV": 0.61, "0 to 0.3 eV": 0.59, "0 to 1.5 eV": 0.52}, "shares_at_the_fermi_level_percent": {"Ca 3d": 54, "Ag 4d": 1, "the rest": 45}, "states_at_the_fermi_level_per_eV_per_atom_of_its_element": {"Ca 3d": 0.53, "Ag 4d": 0.023, "Cd 4d": 0.006}}, "structure": {"cell": {"a": 5.35, "c": 26.227}, "sites": [["Ca", "6c", 0, 0, 0.1229], ["Ca", "6c", 0, 0, 0.3731], ["Ag", "3a", 0, 0, 0], ["Cd", "3b", 0, 0, 0.5], ["Cd", "6c", 0, 0, 0.2475]], "relaxed_in": "r²SCAN", "starting_structure": "a calculated one from the Alexandria database"}, "ground_state": {"method": "r²SCAN", "program": "our DFT code", "energy_above_hull_meV_per_atom": 15, "magnetic_order": "none"}, "notes_on_the_results": {"notes": ["Within 1.5 eV of the Fermi level the density of states, per eV and atom and averaged over about 0.1 eV, is highest (0.96) at −0.40 eV. It stays above half of that from −0.72 to +0.88 eV. Within 1.5 eV of the Fermi level it is lowest (0.24) at the lower end of that range.", "The rest of the states lies in shells that aren't named, such as most elements' outer s, or in no orbital, as between the atoms. At the Fermi level it is so large that the named shells are a poor description. Most metals' empty p shells aren't projected on, so their neighbours' counts and shares take in part of that weight."]}, "run_times": {"this_property": ["Our DFT code, r²SCAN single point with density of states, 2 runs (8 atoms, 8×8×8 k-mesh, 15×15×15 k-mesh for the density of states): 36 to 48 s each on 16 vCPUs (Intel Xeon).", "Of these, the runs added for the analysis of the shells (methods run: r²SCAN) used 13 vCPU-minutes.", "Of these, the runs added for the analysis of the Fermi level (methods run: r²SCAN) used 9.6 vCPU-minutes.", "A calculation may also rest on runs that weren't added for it."]}}